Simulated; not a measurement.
{"formula": "Li2AgBrCl2", "space_group": "Cmc2_1", "property": "orbital make-up of the electronic states", "method": {"name": "r²SCAN, with Löwdin's projections of the states", "program": "our DFT code", "known_error": "In our tests on 61 crystals, our DFT code and VASP agreed within 0.05 eV on a centre and 1 point on a share nine times in ten, but another choice of orbitals often changes a share by 10 to 60% of itself, and typically moves a centre by 0.1 eV, or by 0.3 for an early metal's d and 0.7 for a metal's p."}, "notes": ["Our DFT code projects the states on free atoms' orbitals, made orthogonal by Löwdin's method, and our own script averages over energy, so counts and shares are approximate.", "A shell's centre is the mean energy of the middle 80% of its filled states, over all its element's atoms, and its marks are the means around their 10% and 90% points. Its count includes its share of the bonds, so a formally empty shell has one too.", "Energies are from the valence-band top, and states are counted down to −12 eV, or −17 for Br 4p and Cl 3p. A shell may have gaps between its marks, so its centre is a mean and needn't be a level. Weight in a distant band can pull a mark far out, and the centre too.", "The shares of the highest filled and the lowest empty state are means over any states that are degenerate with them. Those within 0.3 eV can differ, since a flatter band nearby can outweigh that state.", "These states are calculated without spin–orbit coupling, which would split Br 4p.", "The remaining notes are on the crystal's structure and ground state.", "r²SCAN puts Cu's and Ag's filled d levels too high, so such a compound's gap is typically 1 to 2 eV too narrow, and can close."], "caution": "Some of these results are doubtful; see the notes after them.", "structure": {"cell": {"a": 12.43, "b": 7.02, "c": 6.453}, "sites": [["Li", "8b", 0.1776, 0.157, 0], ["Ag", "4a", 0, 0.3148, 0.4668], ["Br", "4a", 0, 0.3054, 0.8937], ["Cl", "8b", 0.1816, 0.1551, 0.3656]], "relaxed_in": "r²SCAN", "starting_structure": "a calculated one from the Alexandria database"}, "values": {"filled_shells": {"Ag 4d": {"electrons_per_atom": 9.9, "centre_eV": -1.58, "lower_mark_eV": -3.1, "upper_mark_eV": -0.4}, "Br 4p": {"electrons_per_atom": 5.7, "centre_eV": -1.9, "lower_mark_eV": -3.2, "upper_mark_eV": -0.2}, "Cl 3p": {"electrons_per_atom": 5.7, "centre_eV": -2.59, "lower_mark_eV": -3.4, "upper_mark_eV": -1.1}}, "shares_within_0.3_eV_of_the_valence_band_top_percent": {"Ag 4d": 46, "Br 4p": 43, "Cl 3p": 9, "the rest": 2}, "shares_within_0.3_eV_of_the_conduction_band_bottom_percent": {"Cl 3p": 5, "Br 4p": 3, "the rest": 91}, "shares_of_the_highest_filled_state_percent": {"Ag 4d": 46, "Br 4p": 44, "Cl 3p": 9, "the rest": 1}, "shares_of_the_lowest_empty_state_percent": {"Cl 3p": 4, "Br 4p": 2, "the rest": 94}}, "ground_state": {"method": "r²SCAN", "program": "our DFT code", "energy_above_hull_meV_per_atom": 35, "magnetic_order": "none"}, "notes_on_the_results": {"notes": ["The rest of the states lies in shells that aren't named, such as most elements' outer s, or in no orbital, as between the atoms. At the conduction-band bottom it is so large that the named shells are a poor description. Most metals' empty p shells aren't projected on, so their neighbours' counts and shares take in part of that weight."]}, "run_times": {"this_property": ["Our DFT code, r²SCAN single point with density of states (12 atoms, 4×4×4 k-mesh, 9×9×9 k-mesh for the density of states): 44 s on 16 vCPUs (Intel Xeon)."]}}